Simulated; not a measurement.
{"formula": "C12H16Cl2O3S", "space_group": "P-1", "property": "refractive index and optical absorption", "method": {"name": "r²SCAN+rVV10 by independent particles, moved to HSE06's gap, without excitons, local fields, phonons or spin–orbit coupling", "program": "dft", "known_error": "In our tests on three crystals of molecules or rare-gas atoms the refractive index was 6 to 9% too high, partly because their relaxed cells are denser than the measured ones."}, "notes": ["Local fields, which are strong in a molecule or a molecular ion, would lower the index most along its bonds, and can halve the birefringence, though they hardly changed a carbonate's.", "The onsets rest on HSE06's gap, which is too narrow in such crystals, and leave out excitons, which lower a real edge and so take back much of that error, or reverse it. In our two tests, that gap lay 0.3 and 0.4 eV above the measured edge of absorption.", "Coordinates of k are in the reciprocal axes of the conventional cell.", "The remaining notes are on the crystal's structure and ground state.", "In a crystal of molecules, the gap in r²SCAN+rVV10 was typically 35 to 45% narrower than by G₀W₀ in our tests."], "structure": {"cell": {"a": 7.363, "b": 10.133, "c": 10.42, "alpha": 111.95, "beta": 99.62, "gamma": 103.93}, "sites": [["C", "2i", 0.0354, 0.3003, 0.179], ["C", "2i", 0.084, 0.3671, 0.0751], ["C", "2i", 0.1719, 0.281, 0.9625], ["C", "2i", 0.1969, 0.7614, 0.5425], ["C", "2i", 0.2095, 0.8728, 0.4949], ["C", "2i", 0.2043, 0.2892, 0.2734], ["C", "2i", 0.2127, 0.3506, 0.8604], ["C", "2i", 0.3005, 0.8012, 0.6839], ["C", "2i", 0.3234, 0.0232, 0.5852], ["C", "2i", 0.3258, 0.1398, 0.5295], ["C", "2i", 0.4173, 0.9491, 0.7755], ["C", "2i", 0.4287, 0.0591, 0.7251], ["H", "2i", 0.0472, 0.6202, 0.9782], ["H", "2i", 0.0766, 0.8104, 0.8852], ["H", "2i", 0.084, 0.3708, 0.8136], ["H", "2i", 0.108, 0.6454, 0.4715], ["H", "2i", 0.1303, 0.8438, 0.3852], ["H", "2i", 0.1514, 0.2437, 0.3448], ["H", "2i", 0.1827, 0.1548, 0.5139], ["H", "2i", 0.2686, 0.2127, 0.2066], ["H", "2i", 0.255, 0.2764, 0.7736], ["H", "2i", 0.3014, 0.2648, 0.0132], ["H", "2i", 0.3165, 0.3989, 0.3388], ["H", "2i", 0.3319, 0.4578, 0.9175], ["H", "2i", 0.3542, 0.1036, 0.4244], ["H", "2i", 0.4342, 0.2493, 0.6022], ["H", "2i", 0.4985, 0.9785, 0.8846], ["H", "2i", 0.4796, 0.8258, 0.2029], ["O", "2i", 0.0497, 0.6007, 0.7259], ["O", "2i", 0.3101, 0.5314, 0.646], ["O", "2i", 0.3824, 0.7287, 0.896], ["S", "2i", 0.2775, 0.66, 0.7449], ["Cl", "2i", -0.0061, 0.0916, 0.8581], ["Cl", "2i", 0.2568, 0.5566, 0.1786]], "relaxed_in": "r²SCAN+rVV10", "starting_structure": "a measured one from the Crystallography Open Database"}, "values": {"refractive_index_at_long_wavelengths": 1.7, "electronic_permittivity": 2.88, "refractive_index_at_589_nm": 1.72, "refractive_index_at_589_nm_by_polarisation": {"at 18° from a": 1.59, "at 27° from c": 1.75, "at 27° from b": 1.82}, "birefringence_at_long_wavelengths": 0.207, "birefringence_at_589_nm": 0.232, "abbe_number": 34, "onset_of_direct_absorption_at_1_per_μm_eV": 5.12, "onset_above_band_gap_eV": 0.08, "onset_of_direct_absorption_at_10_per_μm_eV": 5.14, "direct_absorption_at_589_nm_per_μm": 0, "efficiency_of_an_ideal_solar_cell_0.5_μm_thick_by_direct_absorption_percent": 0.0}, "ground_state": {"method": "r²SCAN+rVV10", "program": "dft", "energy_above_hull_meV_per_atom": 179, "magnetic_order": "none"}, "notes_on_the_results": {"notes": ["Every transition is moved up by 0.79 eV, which makes the least direct gap 5.12 eV, as in HSE06. The band gap in HSE06 is 5.04 eV, and without phonons nothing is absorbed between the two.", "The transition across r²SCAN+rVV10's least direct gap, at the zone-boundary point k = (0, 0, 0.5), is allowed: its Kane energy 2|p|²/m is 1.91 eV, as a mean over polarisations.", "Some polarisation reaches 1 per μm at 5.12 eV, and at 5.72 eV all of them do, a spread of 0.60 eV. The first polarisation lies at 30° from b and the last at 17° from a, 85° apart.", "Up to 12 eV, the mean ε₂, smoothed by 0.1 eV, has 5 peaks, of which the lowest in energy and the most prominent are 2.1 at 5.3 eV, 3.4 at 5.8 eV, 2.6 at 8.9 eV and 2.5 at 10.0 eV."]}, "run_times": {"this_property": ["HSE06 single point with band energies (68 atoms, 12 k-points, bands at 6 k-points): 38 s on 32 vCPUs (Intel Xeon).", "r²SCAN+rVV10 single point with independent-particle optics (68 atoms, 36 k-points, 265 bands, k·p interpolation between the k-points): 40 s on 16 vCPUs (AMD EPYC).", "r²SCAN+rVV10 single point with independent-particle optics (68 atoms, 36 k-points, 1 k-point for the optics, 102 empty bands): 41 s on 16 vCPUs (AMD EPYC).", "Together these used 42 vCPU-minutes."]}}